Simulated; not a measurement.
{"formula": "Y3MnO7", "space_group": "C222_1", "property": "electronic permittivity and Born charges", "method": {"name": "HSE06 perturbation theory, with the ions held, on the structure from r²SCAN+U (U = 1.7 eV on Mn), in its magnetic order", "program": "dft", "known_error": "In our tests of HSE06 on 15 magnetic insulators, beside four in which it gave no value or didn't finish, the electronic permittivity was typically 6% from the measured one, and no crystal's mean error was much over 10%, except in two compounds of Eu, whose values were 20 and 51% too high."}, "notes": ["The indices and the reflectance, at normal incidence, hold well below the gap and above the vibrations, and the polarisability is by Clausius and Mossotti's relation. A single permittivity is a mean over directions, and the single index and the reflectance follow from the mean electronic permittivity. The principal indices are listed lowest first, and the birefringence is their spread.", "Tensors have x along a and y in the plane of a and b, and a Born tensor is that of the atom at its site's listed position, with a row for each direction of the field. An element's sites are numbered in the structure's order.", "The structure's stability wasn't tested in HSE06.", "The remaining notes are on the crystal's structure and ground state.", "In our tests on oxides, the gap in r²SCAN with a U missed measured ones by 0.5 eV on average, and was about as often too wide as too narrow.", "r²SCAN+U can choose the wrong magnetic order, or give one to a crystal that really has none."], "caution": "Some of these results are doubtful; see the notes after them.", "structure": {"cell": {"a": 7.492, "b": 10.093, "c": 7.325}, "sites": [["Y", "4a", 0.0325, 0, 0], ["Y", "8c", 0.2286, 0.2727, 0.7555], ["Mn", "4a", 0.488, 0, 0], ["O", "4b", 0, 0.1347, 0.25], ["O", "4b", 0, 0.5637, 0.25], ["O", "4b", 0, 0.8623, 0.25], ["O", "8c", 0.1897, 0.3884, 0.0324], ["O", "8c", 0.1991, 0.3751, 0.4752]], "relaxed_in": "r²SCAN+U (U = 1.7 eV on Mn)", "starting_structure": "a calculated one from the Alexandria database"}, "values": {"electronic_permittivity": 5.13, "refractive_index": 2.27, "principal_refractive_indices": [2.163, 2.198, 2.427], "birefringence": 0.265, "reflectance_below_the_gap": 0.15, "electronic_polarisability_Å3_per_formula_unit": 19.2, "electronic_permittivity_tensor": [[4.68, 0, 0], [0, 5.89, 0], [0, 0, 4.83]], "born_charges_e": [{"site": "Y1", "mean": 3.64, "tensor": [[3.99, 0, 0], [0, 2.82, 0.27], [0, 0.05, 4.13]]}, {"site": "Y2", "mean": 4.19, "tensor": [[3.85, -0.27, 0.15], [-0.44, 5.26, 1.33], [0.02, -0.18, 3.47]]}, {"site": "Mn", "mean": 3.69, "tensor": [[5.08, 0, 0], [0, 1.02, 0.92], [0, 2.09, 4.97]]}, {"site": "O1", "mean": -2.64, "tensor": [[-2.99, 0, 0.18], [0, -2.5, 0], [0.22, 0, -2.44]]}, {"site": "O2", "mean": -2.3, "tensor": [[-1.34, 0, -0.09], [0, -1.28, 0], [-0.26, 0, -4.3]]}, {"site": "O3", "mean": -2.71, "tensor": [[-2.81, 0, 0.2], [0, -2.95, 0], [0.11, 0, -2.38]]}, {"site": "O4", "mean": -1.62, "tensor": [[-2.16, 0.83, -0.12], [0.65, -1.24, -0.38], [-0.15, -0.06, -1.46]]}, {"site": "O5", "mean": -2.41, "tensor": [[-2.65, 0.98, 0.14], [1.06, -2.58, 0], [0.27, -0.19, -2.0]]}]}, "ground_state": {"method": "r²SCAN+U", "program": "dft", "energy_above_hull_meV_per_atom": 83, "magnetic_order": "ferromagnetic", "kind_of_order_is_decided_in_this_method": false}, "notes_on_the_results": {"notes": ["Where the gap without exact exchange is narrow or closed, as it is here, HSE06's electronic permittivity can be far off.", "The remaining notes are on the crystal's structure and ground state.", "The magnetic order is undecided, since the lowest states are too close to rank with confidence.", "The gap depends on the order: in r²SCAN+U and on the same k-points, another state, with opposed spins and no net moment, has a gap that is 0.22 eV wider."]}, "run_times": {"this_property": ["HSE06 single point (22 atoms, 36 k-points, spin-polarised): 3.6 min on 16 vCPUs (AMD EPYC).", "HSE06 DFPT permittivity and Born charges with their ground state (22 atoms, 36 k-points, further k-points of its own for the field's response, spin-polarised): 7.0 min on 32 vCPUs (Intel Xeon).", "Together these used 4.7 vCPU-hours."]}}